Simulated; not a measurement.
{"formula": "Bi12SiO20", "space_group": "I23", "property": "relaxed structure and ground state", "method": {"name": "SCAN", "program": "VASP 6.6.1", "in_general": "The crystal is relaxed with density functional theory in VASP, a plane-wave PAW code, using SCAN, a meta-GGA functional, with spin. DFT starts from a learned potential's guess (PET-MAD or PET-OMat) where that lies near the starting structure, and from the starting structure too where the guess goes far. A few collinear magnetic orders are tried wherever a moment survives, and the relaxation keeps the starting symmetry unless such an order lowers it. All this is at 0 K, for perfectly ordered crystals, without zero-point energy, spin–orbit coupling, a Hubbard U or long-range dispersion forces. VASP gives the energies, forces and stresses, and our own optimiser moves the atoms and the cell, with the stress corrected for the finite cutoff.", "caveats": ["Spin–orbit coupling, which is left out, may narrow this gap. In our tests on 266 insulators with bismuth, pooled over methods from PBE and r²SCAN to hybrids and G₀W₀, it took 0.45 eV off the gap in the median, and up to 1.7."]}, "values": {"volume_Å3_per_atom": 15.7, "density_g_per_cm3": 9.15, "formation_energy_eV_per_atom": -1.331, "band_gap_eV": 2.66, "least_direct_gap_eV": 2.97, "magnetic_order": "none"}, "structure": {"cell": {"a": 10.12}, "sites": [["Bi", "24f", 0.0151, 0.1745, 0.3179], ["Si", "2a", 0, 0, 0], ["O", "8c", 0.1958, 0.1958, 0.1958], ["O", "8c", 0.406, 0.406, 0.406], ["O", "24f", 0.0144, 0.3663, 0.7514]], "relaxed_in": "SCAN", "starting_structure": "a measured one from the Crystallography Open Database", "before_relaxation": {"space_group": "I23", "cell": {"a": 10.104}, "sites": [["Bi", "24f", 0.0159, 0.1757, 0.3173], ["Si", "2a", 0, 0, 0], ["O", "8c", 0.1965, 0.1965, 0.1965], ["O", "8c", 0.406, 0.406, 0.406], ["O", "24f", 0.0147, 0.3655, 0.7528]]}}, "measured": ["Measured at an unlisted temperature: a = 10.104 Å (Appl. Phys. A 74, S1016, 2002; COD 1533225). The relaxed volume is 0.5% larger. In the measured cell, the relaxed fractional coordinates put every atom within 0.02 Å of its measured place."], "notes_on_the_results": {"notes": ["Relaxed Bi₁₂SiO₂₀: space group I23, 33 atoms in the primitive cell, 15.70 Å³ per atom, 9.15 g/cm³", "Neighbours: Bi has 5 O (3 at 2.08 to 2.22 and 2 at 2.61 to 2.65 Å) [2 more O at 3.08 to 3.16 Å]. Si has 4 O at 1.65 Å [SiO₄ tetrahedron]. O1 has 3 Bi at 2.22 Å. O2 has 1 Si at 1.65 Å and 3 Bi at 2.65 Å. O3 has 3 Bi (1 at 2.08, 1 at 2.22 and 1 at 2.61 Å, the nearest two 120° apart). The shortest Bi–Bi distance is 3.55 Å and Bi–Si 3.67 Å.", "Formation energy: −1.331 eV per atom, from rhombohedral Bi (space group R-3m), Si (space group Fd-3m) and O₂ molecules.", "Magnetism: no moments survive from a start with parallel spins.", "Band gap (SCAN): 2.66 eV, indirect, from Γ to H. The least direct gap is 2.97 eV, at a point near k = (0.6, 0, 0). Spin–orbit coupling, which is left out, may narrow this gap. In our tests on 266 insulators with bismuth, pooled over methods from PBE and r²SCAN to hybrids and G₀W₀, it took 0.45 eV off the gap in the median, and up to 1.7. Here k is in the reciprocal axes of the conventional cell."]}, "run_times": {"this_calculation": ["The learned potential PET-MAD, first guess at the structure, which DFT may not use (33 atoms): 16 s on 4 vCPUs (AMD EPYC).", "VASP, SCAN single point (33 atoms, 3×3×3 k-mesh, spin-polarised, light settings): 19 min on 4 vCPUs (AMD EPYC).", "The learned potential PET-OMat, finite-difference Hessian to precondition DFT's relaxation, 2 runs (33 atoms): 8 to 9 s each on 4 vCPUs.", "VASP, SCAN relaxation, 2 runs (33 atoms): 11 min (4×4×4 k-mesh, 3 steps) and 22 min (3×3×3 k-mesh, 8 steps) on 16 vCPUs.", "VASP, SCAN single point with band energies (33 atoms, 3×3×3 k-mesh, bands at 62 k-points): 23 min on 16 vCPUs (Intel Xeon).", "Together these used 16 vCPU-hours."]}}